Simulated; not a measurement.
{"formula": "Rb2OsBrCl6", "space_group": "P-1", "property": "band gap", "method": {"name": "HSE06, without phonons or spin–orbit coupling", "program": "dft", "known_error": "In our one test on a magnet of a 4d or 5d metal HSE06's gap was about 2 eV wider than the measured one, and in 44 magnetic insulators of 3d metals it missed by 0.7 eV on average."}, "notes": ["Whether the gap is direct is judged in the zone of the magnetic cell, which is twice as large as the crystal's primitive cell and folds its bands.", "Spin–orbit coupling, which is left out, may change this gap.", "The remaining notes are on the crystal's structure and ground state.", "The magnetic orders were compared without spin–orbit coupling, which is strong on Os, and can change which is lowest.", "r²SCAN+rVV10 can choose the wrong magnetic order, or give one to a crystal that really has none."], "values": {"band_gap_eV": 0.89, "gap_type": "direct", "least_direct_gap_eV": 0.89, "band_gap_with_spin_orbit_eV": null}, "structure": {"cell": {"a": 5.844, "b": 6.864, "c": 8.141, "alpha": 74.78, "beta": 73.68, "gamma": 75.17}, "sites": [["Rb", "2i", 0.1191, 0.3729, 0.2899], ["Os", "1a", 0, 0, 0], ["Br", "1h", 0.5, 0.5, 0.5], ["Cl", "2i", 0.081, 0.8949, 0.278], ["Cl", "2i", 0.2793, 0.7173, 0.912], ["Cl", "2i", 0.2928, 0.1954, 0.9068]], "relaxed_in": "r²SCAN+rVV10", "starting_structure": "a calculated one from the Alexandria database"}, "ground_state": {"method": "r²SCAN+rVV10", "program": "dft", "energy_above_hull_meV_per_atom": 81, "band_gap_eV": 0.47, "band_gap_with_spin_orbit_eV": 0.34, "magnetic_order": "antiferromagnetic"}, "notes_on_the_results": {"notes": ["HSE06 with spin–orbit coupling isn't set up here for magnets. The change that the coupling makes in r²SCAN+rVV10 would leave a gap of 0.76 eV, but what it does to this partly filled shell there needn't hold in HSE06."]}, "run_times": {"this_property": ["HSE06 single point with band energies, 2 runs (20 atoms, 18 k-points, bands at 6 k-points, spin-polarised): 40 to 53 s each on 32 vCPUs (Intel Xeon).", "PBEsol+U single point, 5 runs (20 atoms, 6 k-points, spin-polarised): 7 to 9 s each on 4 vCPUs (Intel Xeon), summing to 42 s.", "PBEsol+U search for the lowest filling of the orbitals (20 atoms, 6 k-points, spin-polarised, light settings): 17 s on 4 vCPUs (Intel Xeon).", "Together these used 54 vCPU-minutes."]}}